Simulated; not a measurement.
{"series": "The ions of ZrClX2, in the gas", "what_changes": "the ligand X", "about": "These values are gathered from the members' own records, and the series may have further members that aren't given here. A pair of members is compared in the methods that have both. The methods disagree on it if two put it in opposite orders, each by more than any stated margin, and it's otherwise too close to tell if one is within that margin. Signs are counted likewise. A percentage is null where the mean size is within the margin. Agreement between methods doesn't show that they're right.", "quantities": [{"quantity": "the vertical ionisation energy, in eV", "methods_and_checks": ["Single points in PySCF, in a triple-zeta basis with diffuse functions (quadruple zeta for CCSD(T)), on ωB97X-D3(BJ) structures, with a shared spin–orbit shift and, unless the value is vertical, zero-point energy. A member may never have been made. The check that follows covers only the members that are marked as within it. On 24 measured vertical ionisation energies of transition metals' compounds (d⁰ and d¹⁰ halides and oxides, metallocenes and two carbonyls), ωB97M-V is off by a mean of 0.22 eV (2.3%), which passes the limit of 5% that was set beforehand, as do its trends."], "members": [{"member": "ZrCp2Cl (X = Cp)", "ωB97M-V": 6.11, "PBE0-D3(BJ)": 6.1, "r²SCAN-D4": 6.14, "B2GP-PLYP-D3(BJ)": 6.04}, {"member": "ZrH2Cl (X = H)", "note": "ZrH2Cl keeps 1 imaginary mode, of up to 67i cm⁻¹, which pushing the atoms that way didn't remove.", "ωB97M-V": 7.89, "PBE0-D3(BJ)": 7.9, "r²SCAN-D4": 7.89, "B2GP-PLYP-D3(BJ)": 7.92, "CCSD(T)": 7.91}, {"member": "ZrF2Cl (X = F)", "note": "It's within the check.", "ωB97M-V": 8.15, "PBE0-D3(BJ)": 8.19, "r²SCAN-D4": 8.12, "B2GP-PLYP-D3(BJ)": 8.16, "CCSD(T)": 8.17}, {"member": "ZrClBr2 (X = Br)", "note": "It's within the check.", "ωB97M-V": 7.98, "PBE0-D3(BJ)": 7.9, "r²SCAN-D4": 7.85, "B2GP-PLYP-D3(BJ)": 7.85, "CCSD(T)": 7.92}, {"member": "ZrCl(NH2)2 (X = NH2, amido)", "ωB97M-V": 6.52, "PBE0-D3(BJ)": 6.53, "r²SCAN-D4": 6.5, "B2GP-PLYP-D3(BJ)": 6.49, "CCSD(T)": 6.55}, {"member": "ZrCl(NMe2)2 (X = NMe2, dimethylamido)", "ωB97M-V": 6.02, "PBE0-D3(BJ)": 5.98, "r²SCAN-D4": 5.97, "B2GP-PLYP-D3(BJ)": 5.91}, {"member": "ZrCl(OH)2 (X = OH, hydroxo)", "ωB97M-V": 7.07, "PBE0-D3(BJ)": 7.1, "r²SCAN-D4": 7.07, "B2GP-PLYP-D3(BJ)": 7.07, "CCSD(T)": 7.11}, {"member": "ZrCl(OMe)2 (X = OMe, methoxo)", "ωB97M-V": 6.7, "PBE0-D3(BJ)": 6.7, "r²SCAN-D4": 6.67, "B2GP-PLYP-D3(BJ)": 6.63, "CCSD(T)": 6.7}], "agreement": {"margin": 0.05, "all methods": {"on_each_member's_sign": {"agree": 8, "disagree": 0}, "on_each_pair's_order": {"agree": 27, "disagree": 1}}, "PBE0-D3(BJ) against ωB97M-V": {"on_each_member's_sign": {"agree": 8, "disagree": 0}, "on_each_pair's_order": {"agree": 27, "disagree": 0, "too_close_to_tell": 1}, "mean_difference": -0.005, "mean_absolute_difference_as_percent_of_the_mean_size": 0.4, "mean_absolute_difference_in_changes_between_members_as_percent_of_their_mean_size": 4.4}, "r²SCAN-D4 against ωB97M-V": {"on_each_member's_sign": {"agree": 8, "disagree": 0}, "on_each_pair's_order": {"agree": 27, "disagree": 0, "too_close_to_tell": 1}, "mean_difference": -0.0288, "mean_absolute_difference_as_percent_of_the_mean_size": 0.5, "mean_absolute_difference_in_changes_between_members_as_percent_of_their_mean_size": 5.1}, "B2GP-PLYP-D3(BJ) against ωB97M-V": {"on_each_member's_sign": {"agree": 8, "disagree": 0}, "on_each_pair's_order": {"agree": 27, "disagree": 1}, "mean_difference": -0.0463, "mean_absolute_difference_as_percent_of_the_mean_size": 0.8, "mean_absolute_difference_in_changes_between_members_as_percent_of_their_mean_size": 6.9}, "CCSD(T) against ωB97M-V": {"on_each_member's_sign": {"agree": 6, "disagree": 0}, "on_each_pair's_order": {"agree": 14, "disagree": 0, "too_close_to_tell": 1}, "mean_difference": 0.00833, "mean_absolute_difference_as_percent_of_the_mean_size": 0.4, "mean_absolute_difference_in_changes_between_members_as_percent_of_their_mean_size": 4.6}}}, {"quantity": "the adiabatic ionisation energy, in eV", "methods_and_checks": ["Single points in PySCF, in a triple-zeta basis with diffuse functions (quadruple zeta for CCSD(T)), on ωB97X-D3(BJ) structures, with a shared spin–orbit shift and, unless the value is vertical, zero-point energy. A member may never have been made. Each ion has the lowest form that any start reached. Other isomers weren't searched for, and may lie lower. The check that follows covers only the members that are marked as within it. On 23 measured adiabatic ionisation energies of transition metals' compounds (small oxides, carbonyls, Cp compounds and three monofluorides), ωB97M-V is off by a mean of 0.22 eV (2.9%), which passes the limit of 5% that was set beforehand, as do its trends."], "members": [{"member": "ZrCp2Cl (X = Cp)", "ωB97M-V": 6.11, "PBE0-D3(BJ)": 6.09, "r²SCAN-D4": 6.14, "B2GP-PLYP-D3(BJ)": 6.04}, {"member": "ZrH2Cl (X = H)", "note": "ZrH2Cl keeps 1 imaginary mode, of up to 67i cm⁻¹, which pushing the atoms that way didn't remove.", "ωB97M-V": 7.49, "PBE0-D3(BJ)": 7.48, "r²SCAN-D4": 7.48, "B2GP-PLYP-D3(BJ)": 7.49, "CCSD(T)": 7.49}, {"member": "ZrF2Cl (X = F)", "ωB97M-V": 7.91, "PBE0-D3(BJ)": 7.9, "r²SCAN-D4": 7.85, "B2GP-PLYP-D3(BJ)": 7.93, "CCSD(T)": 7.95}, {"member": "ZrClBr2 (X = Br)", "ωB97M-V": 7.79, "PBE0-D3(BJ)": 7.68, "r²SCAN-D4": 7.65, "B2GP-PLYP-D3(BJ)": 7.67, "CCSD(T)": 7.76}, {"member": "ZrCl(NH2)2 (X = NH2, amido)", "ωB97M-V": 6.42, "PBE0-D3(BJ)": 6.41, "r²SCAN-D4": 6.41, "B2GP-PLYP-D3(BJ)": 6.41, "CCSD(T)": 6.48}, {"member": "ZrCl(NMe2)2 (X = NMe2, dimethylamido)", "ωB97M-V": 5.94, "PBE0-D3(BJ)": 5.91, "r²SCAN-D4": 5.94, "B2GP-PLYP-D3(BJ)": 5.86}, {"member": "ZrCl(OH)2 (X = OH, hydroxo)", "ωB97M-V": 6.87, "PBE0-D3(BJ)": 6.85, "r²SCAN-D4": 6.84, "B2GP-PLYP-D3(BJ)": 6.88, "CCSD(T)": 6.92}, {"member": "ZrCl(OMe)2 (X = OMe, methoxo)", "ωB97M-V": 6.49, "PBE0-D3(BJ)": 6.46, "r²SCAN-D4": 6.43, "B2GP-PLYP-D3(BJ)": 6.42, "CCSD(T)": 6.49}], "agreement": {"margin": 0.05, "all methods": {"on_each_member's_sign": {"agree": 8, "disagree": 0}, "on_each_pair's_order": {"agree": 27, "disagree": 0, "too_close_to_tell": 1}}, "PBE0-D3(BJ) against ωB97M-V": {"on_each_member's_sign": {"agree": 8, "disagree": 0}, "on_each_pair's_order": {"agree": 27, "disagree": 0, "too_close_to_tell": 1}, "mean_difference": -0.03, "mean_absolute_difference_as_percent_of_the_mean_size": 0.4, "mean_absolute_difference_in_changes_between_members_as_percent_of_their_mean_size": 3.3}, "r²SCAN-D4 against ωB97M-V": {"on_each_member's_sign": {"agree": 8, "disagree": 0}, "on_each_pair's_order": {"agree": 27, "disagree": 0, "too_close_to_tell": 1}, "mean_difference": -0.035, "mean_absolute_difference_as_percent_of_the_mean_size": 0.6, "mean_absolute_difference_in_changes_between_members_as_percent_of_their_mean_size": 6.4}, "B2GP-PLYP-D3(BJ) against ωB97M-V": {"on_each_member's_sign": {"agree": 8, "disagree": 0}, "on_each_pair's_order": {"agree": 27, "disagree": 0, "too_close_to_tell": 1}, "mean_difference": -0.04, "mean_absolute_difference_as_percent_of_the_mean_size": 0.7, "mean_absolute_difference_in_changes_between_members_as_percent_of_their_mean_size": 6.6}, "CCSD(T) against ωB97M-V": {"on_each_member's_sign": {"agree": 6, "disagree": 0}, "on_each_pair's_order": {"agree": 14, "disagree": 0, "too_close_to_tell": 1}, "mean_difference": 0.02, "mean_absolute_difference_as_percent_of_the_mean_size": 0.4, "mean_absolute_difference_in_changes_between_members_as_percent_of_their_mean_size": 5.3}}}, {"quantity": "the adiabatic electron affinity, in eV", "methods_and_checks": ["Single points in PySCF, in a triple-zeta basis with diffuse functions (quadruple zeta for CCSD(T)), on ωB97X-D3(BJ) structures, with a shared spin–orbit shift and, unless the value is vertical, zero-point energy. A member may never have been made. Each ion has the lowest form that any start reached. Other isomers weren't searched for, and may lie lower. The check that follows covers only the members that are marked as within it. On 36 measured adiabatic electron affinities of transition metals' compounds (mostly oxides and carbonyls, with only two halides), ωB97M-V is off by a mean of 0.20 eV (9.8%), which passes the limit of 12% that was set beforehand, as do its trends."], "members": [{"member": "ZrCp2Cl (X = Cp)", "note": "The methods disagree on the spin of ZrCp2Cl⁻: the triplet is lower in PBE0-D3(BJ) and r²SCAN-D4, by up to 0.03 eV. The relaxed ZrCp2Cl⁻ is taken as the singlet in every method.", "ωB97M-V": 0.48, "PBE0-D3(BJ)": 0.45, "r²SCAN-D4": 0.48, "B2GP-PLYP-D3(BJ)": 0.55}, {"member": "ZrH2Cl (X = H)", "note": "ZrH2Cl keeps 1 imaginary mode, of up to 67i cm⁻¹, which pushing the atoms that way didn't remove. The singlet of ZrH2Cl⁻ lies too close to its triplet to be sure of its spin.", "ωB97M-V": 1.06, "PBE0-D3(BJ)": 1.11, "r²SCAN-D4": 1.14, "B2GP-PLYP-D3(BJ)": 0.97, "CCSD(T)": 1.03}, {"member": "ZrF2Cl (X = F)", "ωB97M-V": 1.15, "PBE0-D3(BJ)": 1.01, "r²SCAN-D4": 0.94, "B2GP-PLYP-D3(BJ)": 1.13, "CCSD(T)": 1.24}, {"member": "ZrClBr2 (X = Br)", "note": "The singlet of ZrClBr2⁻ lies too close to its triplet to be sure of its spin.", "ωB97M-V": 1.5, "PBE0-D3(BJ)": 1.48, "r²SCAN-D4": 1.44, "B2GP-PLYP-D3(BJ)": 1.38, "CCSD(T)": 1.43}, {"member": "ZrCl(NH2)2 (X = NH2, amido)", "ωB97M-V": 0.47, "PBE0-D3(BJ)": 0.35, "r²SCAN-D4": 0.3, "B2GP-PLYP-D3(BJ)": 0.53, "CCSD(T)": 0.64}, {"member": "ZrCl(NMe2)2 (X = NMe2, dimethylamido)", "ωB97M-V": 0.4, "PBE0-D3(BJ)": 0.28, "r²SCAN-D4": 0.26, "B2GP-PLYP-D3(BJ)": 0.41}, {"member": "ZrCl(OH)2 (X = OH, hydroxo)", "ωB97M-V": 0.59, "PBE0-D3(BJ)": 0.53, "r²SCAN-D4": 0.5, "B2GP-PLYP-D3(BJ)": 0.63, "CCSD(T)": 0.73}, {"member": "ZrCl(OMe)2 (X = OMe, methoxo)", "ωB97M-V": 0.56, "PBE0-D3(BJ)": 0.47, "r²SCAN-D4": 0.42, "B2GP-PLYP-D3(BJ)": 0.57, "CCSD(T)": 0.68}], "agreement": {"margin": 0.05, "all methods": {"on_each_member's_sign": {"agree": 8, "disagree": 0}, "on_each_pair's_order": {"agree": 21, "disagree": 2, "too_close_to_tell": 5}}, "PBE0-D3(BJ) against ωB97M-V": {"on_each_member's_sign": {"agree": 8, "disagree": 0}, "on_each_pair's_order": {"agree": 24, "disagree": 1, "too_close_to_tell": 3}, "mean_difference": -0.0662, "mean_absolute_difference_as_percent_of_the_mean_size": 10.1, "mean_absolute_difference_in_changes_between_members_as_percent_of_their_mean_size": 16.6}, "r²SCAN-D4 against ωB97M-V": {"on_each_member's_sign": {"agree": 8, "disagree": 0}, "on_each_pair's_order": {"agree": 22, "disagree": 2, "too_close_to_tell": 4}, "mean_difference": -0.0913, "mean_absolute_difference_as_percent_of_the_mean_size": 14.3, "mean_absolute_difference_in_changes_between_members_as_percent_of_their_mean_size": 24.6}, "B2GP-PLYP-D3(BJ) against ωB97M-V": {"on_each_member's_sign": {"agree": 8, "disagree": 0}, "on_each_pair's_order": {"agree": 24, "disagree": 0, "too_close_to_tell": 4}, "mean_difference": -0.005, "mean_absolute_difference_as_percent_of_the_mean_size": 6.8, "mean_absolute_difference_in_changes_between_members_as_percent_of_their_mean_size": 17.6}, "CCSD(T) against ωB97M-V": {"on_each_member's_sign": {"agree": 6, "disagree": 0}, "on_each_pair's_order": {"agree": 13, "disagree": 0, "too_close_to_tell": 2}, "mean_difference": 0.07, "mean_absolute_difference_as_percent_of_the_mean_size": 11.6, "mean_absolute_difference_in_changes_between_members_as_percent_of_their_mean_size": 23.5}}}, {"quantity": "the peak of the total cross section for ionisation by electrons, in Å²", "methods_and_checks": ["The binary-encounter-Bethe (BEB) model, on PySCF's Hartree–Fock orbitals with its threshold moved to DFT's ionisation energy, or on G₀W₀'s levels from ωB97X-D3(BJ). Both have core potentials beyond Ne. On 1 measured peak cross section of a transition metal's compound, BEB on Hartree–Fock's levels is off by 0.30 Å² (2.0%), but that is too few to judge."], "members": [{"member": "ZrCp2Cl (X = Cp)", "BEB on Hartree–Fock's levels": 29.1, "BEB on G₀W₀'s levels": 33.1}, {"member": "ZrH2Cl (X = H)", "note": "ZrH2Cl keeps 1 imaginary mode, of up to 67i cm⁻¹, which pushing the atoms that way didn't remove.", "BEB on Hartree–Fock's levels": 8.87, "BEB on G₀W₀'s levels": 9.74}, {"member": "ZrF2Cl (X = F)", "BEB on Hartree–Fock's levels": 8.61, "BEB on G₀W₀'s levels": 9.96}, {"member": "ZrClBr2 (X = Br)", "BEB on Hartree–Fock's levels": 14.8, "BEB on G₀W₀'s levels": 16.5}, {"member": "ZrCl(NH2)2 (X = NH2, amido)", "BEB on Hartree–Fock's levels": 13.0, "BEB on G₀W₀'s levels": 14.7}, {"member": "ZrCl(NMe2)2 (X = NMe2, dimethylamido)", "BEB on Hartree–Fock's levels": 23.1, "BEB on G₀W₀'s levels": 26.4}, {"member": "ZrCl(OH)2 (X = OH, hydroxo)", "BEB on Hartree–Fock's levels": 11.0, "BEB on G₀W₀'s levels": 12.6}, {"member": "ZrCl(OMe)2 (X = OMe, methoxo)", "BEB on Hartree–Fock's levels": 15.9, "BEB on G₀W₀'s levels": 18.2}], "agreement": {"BEB on G₀W₀'s levels against BEB on Hartree–Fock's levels": {"on_each_member's_sign": {"agree": 8, "disagree": 0}, "on_each_pair's_order": {"agree": 27, "disagree": 1}, "mean_difference": 2.1, "mean_absolute_difference_as_percent_of_the_mean_size": 13.5, "mean_absolute_difference_in_changes_between_members_as_percent_of_their_mean_size": 14.6}}}, {"quantity": "the mean static electronic polarisability, in Å³", "methods_and_checks": ["ωB97M-V without its VV10 term, in PySCF, with all electrons in x2c-TZVPPall and diffuse functions. The polarisability is the electronic part alone, from the dipole in small static fields. The check that follows covers only the members that are marked as within it. On 16 measured polarisabilities (of hydrides, halides, three metallocenes and OsO4), ωB97M-V is off by a mean of 0.31 Å³ (3.6%), which passes the limit of 6% that was set beforehand, as do its trends."], "members": [{"member": "ZrCp2Cl (X = Cp)", "ωB97M-V": 22.9}, {"member": "ZrH2Cl (X = H)", "note": "ZrH2Cl keeps 1 imaginary mode, of up to 67i cm⁻¹, which pushing the atoms that way didn't remove.", "ωB97M-V": 10.3}, {"member": "ZrF2Cl (X = F)", "ωB97M-V": 8.51}, {"member": "ZrClBr2 (X = Br)", "ωB97M-V": 15.0}, {"member": "ZrCl(NH2)2 (X = NH2, amido)", "ωB97M-V": 12.5}, {"member": "ZrCl(NMe2)2 (X = NMe2, dimethylamido)", "ωB97M-V": 20.6}, {"member": "ZrCl(OH)2 (X = OH, hydroxo)", "ωB97M-V": 10.4}, {"member": "ZrCl(OMe)2 (X = OMe, methoxo)", "ωB97M-V": 14.9}]}]}